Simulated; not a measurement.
{"formula": "CaLaFeCrO6", "space_group": "Pc", "property": "altermagnetism and spin splitting", "method": {"name": "r²SCAN+U (U = 2.5 eV on Fe and 1 eV on Cr)", "program": "dft", "known_error": "Its classing of a given order agreed with a second analysis for all 137 antiferromagnets in our tests, so it is as sure as the calculated order and structure."}, "notes": ["These values belong to the calculated collinear order, which may well not be the real one, and another order would have others.", "In the calculated order, spins are opposed in half of the Cr–Fe pairs at 3.82 Å and in half at 3.86 Å. The real crystal's pattern can be another.", "The remaining notes are on the crystal's structure and ground state.", "In our tests on oxides, the gap in r²SCAN with a U missed measured ones by 0.5 eV on average, and was about as often too wide as too narrow.", "r²SCAN+U can choose the wrong magnetic order, or give one to a crystal that really has none."], "values": {"is_altermagnet": false, "largest_spin_moment_within_a_sphere_μB": 3.93, "best_other_order_less_best_altermagnet_meV_per_magnetic_atom": -15}, "structure": {"cell": {"a": 5.451, "b": 5.467, "c": 9.368, "beta": 125.39}, "sites": [["Ca", "2a", 0, 0.2116, 0], ["La", "2a", 0.4827, 0.276, 0.4988], ["Fe", "2a", 0.2385, 0.252, 0.7492], ["Cr", "2a", 0.739, 0.249, 0.2488], ["O", "2a", 0.0549, 0.0301, 0.2865], ["O", "2a", 0.4151, 0.4623, 0.2087], ["O", "2a", 0.4957, 0.0224, 0.7173], ["O", "2a", 0.575, 0.2616, 0.0086], ["O", "2a", 0.9188, 0.2358, 0.4933], ["O", "2a", 0.9873, 0.4737, 0.7909]], "relaxed_in": "r²SCAN+U (U = 2.5 eV on Fe and 1 eV on Cr)", "starting_structure": "a calculated one from the Materials Project"}, "ground_state": {"method": "r²SCAN+U", "program": "dft", "energy_above_hull_meV_per_atom": 30, "magnetic_order": "antiferromagnetic"}, "notes_on_the_results": {"notes": ["It isn't an altermagnet, since a translation takes one spin's atoms to the other's, which makes the two spins' bands the same at every k-point. Of the orders that were searched, the best altermagnet lies 15 meV per Fe or Cr atom higher. That compares the best order of each sort on the structure and k-points of the search's rougher runs, and so leaves out what each gains by relaxing."]}}